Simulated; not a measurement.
{"formula": "HgCdSeS", "space_group": "R3m", "property": "surface energy and band edges", "of": {"face": "(0 1 -1 5)", "terminations": ["Hg, with Se at 0.26 Å beneath it as cut", "S, with Cd at 0.43 Å beneath it as cut"]}, "method": {"name": "r²SCAN+rVV10 on a slab", "program": "dft"}, "notes": ["The cut breaks 2.6 Cd–S (2.56 Å), 2.6 Cd–Se (2.65 Å) and 2.6 Hg–Se (2.64 Å) bonds per nm², for the two new faces together.", "The slab's two sides differ, so its energy and stress are their means, and any pair of numbers is in the order of the terminations.", "The slab is bare and stoichiometric. A learned potential (PET-OMat) chose its cut.", "The values leave out spin–orbit coupling.", "The remaining notes are on the crystal's structure and ground state.", "The ground state's two gaps alone don't show whether spin–orbit coupling has inverted the bands."], "caution": "Some of these results are doubtful; see the notes after them.", "structure": {"cell": {"a": 4.239, "c": 20.782}, "sites": [["Hg", "3a", 0, 0, 0], ["Cd", "3a", 0, 0, 0.4917], ["Se", "3a", 0, 0, 0.6192], ["S", "3a", 0, 0, 0.1227]], "relaxed_in": "r²SCAN+rVV10", "starting_structure": "a calculated one from the Alexandria database", "slab": {"atoms": 32, "thickness_A": 22.0, "surface_cell": {"a": 4.24, "b": 9.48, "gamma": 77.1}}}, "values": {"mean_surface_energy_J_per_m2": null, "ionisation_energy_eV": null, "electron_affinity_eV": null}, "ground_state": {"method": "r²SCAN+rVV10", "program": "dft", "energy_above_hull_meV_per_atom": 37, "magnetic_order": "none"}, "notes_on_the_results": {"notes": ["As cut, the slab seems to have an electric field inside, from a polar cut or from charge that passes between its sides, and it wasn't relaxed. Another termination of this face needn't have one. Such a field tilts a slab's levels, and makes its energy depend on its thickness. So its figures are unreliable, and none is given as a value.", "The remaining notes are on the crystal's structure and ground state.", "In r²SCAN+rVV10, a gap as narrow as this crystal's is often half the real one, or less."], "on_the_method": {"known_error": "None applies, since it gives no value."}}, "run_times": {"this_property": ["The learned potential PET-OMat, first guess at the structure, which DFT may not use (4 atoms): 7 s on 4 vCPUs (Intel Xeon).", "The learned potential PET-OMat, screening and relaxations of candidate slabs, 4 runs (at most 128 atoms): from 33 s (1 face) to 4.4 min (12 faces) on 16 vCPUs, summing to 6.8 min.", "r²SCAN+rVV10 relaxation in a fixed cell, 8 runs (cell with vacuum): from 31 s (28 atoms, 9 k-points, 6 steps) to 97 s (40 atoms, 12 k-points, 6 steps) on 16 vCPUs (AMD EPYC), summing to 8.4 min.", "r²SCAN+rVV10 single point, 22 runs: from 23 s (28 atoms, 8 k-points, cell with vacuum) to 4.0 min (56 atoms, 49 k-points, cell with vacuum) on 16 vCPUs (AMD EPYC), summing to 26 min.", "r²SCAN+rVV10 single point, 7 runs: from 15 s (4 atoms, 256 k-points) to 1.8 min (4 atoms, 2,002 k-points) on 4 vCPUs (AMD EPYC), summing to 5.5 min.", "r²SCAN+rVV10 single point with band energies, 4 runs (cell with vacuum): from 78 s (28 atoms, 28 k-points, bands at 26 k-points) to 1.8 min (40 atoms, 21 k-points, bands at 21 k-points) on 16 vCPUs (AMD EPYC), summing to 6.0 min.", "r²SCAN+rVV10 single point with band energies (4 atoms, 196 k-points, bands at 1 k-point): 10 s on 4 vCPUs (AMD EPYC).", "HSE06 single point with band energies, 2 runs (4 atoms, 196 k-points): 17 s (bands at 1 k-point) and 19 s (bands at 3 k-points) on 16 vCPUs (AMD EPYC).", "HSE06 single point, 3 runs (28 atoms, cell with vacuum): from 13 min (9 k-points) to 20 min (8 k-points) on 16 vCPUs, summing to 49 min.", "Together these used 26 vCPU-hours.", "These runs were for 7 cuts of its faces together."]}}